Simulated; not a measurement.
{"formula": "Cu3MgFe2O8", "space_group": "R-3m", "property": "relaxed structure and formation energy", "method": {"name": "r²SCAN+U (U = 2.5 eV on Fe)", "program": "dft", "known_error": "On oxides and halides with a U in our tests, it missed measured formation enthalpies by 0.03 eV per atom and volumes by 1% on average. Its competing phases and elements may have used any of our builds. Put on one zero, their energies agreed within 0.13 meV per atom in nine of ten, but about one magnetic run in fifty ended in another state."}, "notes": ["A learned potential took the relaxation's first steps, and DFT finished it. No distortion of lower symmetry was looked for, except any that an order of spins or orbitals brings, so the crystal may be unstable against one.", "The hull is built from a list of measured and predicted phases of these elements, in the same method. Most of those were relaxed by a learned potential and then loosely by DFT, which in a few left the potential's cell as it was.", "The energies of the metals with a U, and of O₂, F₂ and Cl₂, each have a shift that is fitted to measured formation enthalpies.", "The states at the Fermi level are averaged over about 0.1 eV.", "A label such as O1 counts that element's sites, in the structure's order.", "The formation energy is relative to fcc Cu, hcp Mg, Fe's fitted energy and O₂'s fitted energy.", "Our list of phases has no other structure of this formula, so none was compared.", "r²SCAN binds monovalent Cu in oxides too weakly against divalent Cu and the metal, by about 0.1 eV for each Cu atom in our test against measurement. So it makes Cu₂O unstable against CuO and Cu, though the real one is stable.", "r²SCAN+U can choose the wrong magnetic order, or give one to a crystal that really has none."], "caution": "Some of these results are doubtful; see the notes after them.", "values": {"formation_energy_eV_per_atom": -1.411, "energy_above_hull_meV_per_atom": 21, "band_gap_eV": 0.0, "states_at_fermi_level_per_eV_per_atom": 0.29, "unenhanced_sommerfeld_coefficient_mJ_per_K2_per_mol_of_atoms": 0.67, "density_g_per_cm3": 5.31, "volume_Å3_per_atom": 10.16, "magnetic_order": "ferrimagnetic", "kind_of_order_is_decided_in_this_method": true, "net_moment_μB_per_formula_unit": 5.0, "dimensions_of_bonding": 3, "is_polar": false, "nearest_neighbours_Å": {"Fe–O": 1.88, "Cu–O": 1.99, "Mg–O": 2.05}, "neighbours": {"Cu": "6 O (4 at 1.99 and 2 at 2.05 Å) [CuO₆ octahedron]", "Mg": "6 O at 2.05 Å [MgO₆ octahedron, angles 85 to 95°]", "Fe": "4 O at 1.88 Å [FeO₄ tetrahedron]", "O1": "1 Fe at 1.88 Å and 3 Cu at 2.05 Å", "O2": "1 Fe at 1.88 Å, 2 Cu at 1.99 Å and 1 Mg at 2.05 Å"}, "shortest_distances_of_other_pairs_Å": {"Cu–Mg": 2.93, "Cu–Cu": 2.93, "Cu–Fe": 3.4, "Mg–Fe": 3.45, "Fe–Fe": 3.46}, "lowest_mixture_of_other_formulas": [{"formula": "Cu3O4", "space_group": "P2_1/c", "share_of_atoms": 0.5, "formation_energy_eV_per_atom": -0.753, "structure_is_by_analogy": true}, {"formula": "MgFe2O4", "space_group": "P4_122", "share_of_atoms": 0.5, "formation_energy_eV_per_atom": -2.111, "structure_is_from": "the Materials Project"}], "energy_above_that_mixture_meV_per_atom": 21}, "structure": {"cell": {"a": 5.864, "c": 14.327}, "sites": [["Cu", "9d", 0.5, 0, 0.5], ["Mg", "3a", 0, 0, 0], ["Fe", "6c", 0, 0, 0.3794], ["O", "6c", 0, 0, 0.2479], ["O", "18h", 0.158, 0.842, 0.089]], "relaxed_in": "r²SCAN+U (U = 2.5 eV on Fe)", "before_relaxation": {"source": "a calculated one, made by putting other elements into a structure from the Materials Project or the Crystallography Open Database and relaxing it with the learned potential PET-OMat", "space_group": "R-3m", "cell": {"a": 5.952, "c": 14.519}, "sites": [["Cu", "9d", 0.5, 0, 0.5], ["Mg", "3a", 0, 0, 0], ["Fe", "6c", 0, 0, 0.3791], ["O", "6c", 0, 0, 0.2458], ["O", "18h", 0.1579, 0.8421, 0.0881]]}}, "notes_on_the_results": {"notes": ["Through its 6 O, Cu shares edges with 4 Cu and 2 Mg, and corners with 6 Fe. Through its 6 O, Mg shares edges with 6 Cu, and corners with 6 Fe. Through its 4 O, Fe shares corners with 9 Cu and 3 Mg.", "Occupations of the d shells' natural orbitals, out of 1 for each spin, with U = 2.5 eV on Fe: Fe, majority 0.99 × 2, 0.98 × 3 and minority 0.22 × 2, 0.21, 0.13 × 2.", "The electrons with a U may settle in several states, and this is the lowest that a search found in this cell.", "The crystal comes out as a metal with its U, which suits insulators: a U favours moments, and an order of charges or orbitals that would open a gap can be missed."]}, "run_times": {"relaxation_and_ground_state": ["The learned potential PET-OMat, first guess at the structure, which DFT may not use (14 atoms): 6 s on 4 vCPUs (AMD EPYC).", "r²SCAN+U single point, 13 runs (14 atoms): from 7 s (4×4×4 k-mesh, spin-polarised) to 37 s (676 k-points, spin-polarised) on 4 vCPUs, summing to 3.5 min.", "r²SCAN+U single point, 8 runs (spin-polarised): from 9 s (14 atoms, 6×6×6 k-mesh, light settings) to 23 s (28 atoms, 108 k-points, light settings) on 16 vCPUs (AMD EPYC), summing to 1.8 min.", "r²SCAN+U search for the lowest filling of the orbitals, 2 runs (14 atoms, 16 k-points, spin-polarised, light settings): 5 to 28 s each on 4 vCPUs.", "r²SCAN+U relaxation, 2 runs (14 atoms, 7×7×7 k-mesh, spin-polarised, 5 steps): 14 to 22 s each on 16 vCPUs.", "r²SCAN+U single point with band energies, 2 runs (14 atoms, 9×9×9 k-mesh, spin-polarised): 10 s (bands at 14 k-points) and 23 s (bands at 162 k-points) on 16 vCPUs (AMD EPYC).", "Together these used 64 vCPU-minutes."]}}